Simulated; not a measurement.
{"formula": "Y2Pt3CuSn4", "space_group": "P-4m2", "property": "electric field gradients and quadrupole couplings", "method": {"name": "r²SCAN", "program": "dft", "known_error": "These runs use's own PAW data, which differ from the ground state's."}, "notes": ["The gradients are for atoms at rest. Vzz is the tensor's principal value of largest size. A coupling is the size of eQVzz/h, for the isotope's tabulated quadrupole moment Q (Stone, IAEA, INDC(NDS)-0833, 2021). A site's number counts its element's sites in the structure's order.", "Spin–orbit coupling is left out, which can move the gradients at and beside Pt and Sn. In our tests it moved some heavy elements' by next to nothing, and Bi's in Bi₂Se₃ by over half."], "caution": "Some of these results are doubtful; see the notes after them.", "values": {"sites": {"Y": {"Vzz_1e21_V_per_m2": 3.11, "asymmetry": 0.19}, "Pt1": {"Vzz_1e21_V_per_m2": -6.11, "asymmetry": 0.0, "Vzz_axis": "along c"}, "Pt2": {"Vzz_1e21_V_per_m2": -5.79, "asymmetry": 0.25, "Vzz_axis": "along c (towards a neighbouring Sn)"}, "Cu": {"Vzz_1e21_V_per_m2": -0.25, "asymmetry": 0.0, "isotope": "63Cu", "quadrupole_coupling_size_MHz": 1.31, "highest_NQR_line_MHz": 0.657}, "Sn1": {"Vzz_1e21_V_per_m2": -7.81, "asymmetry": 0.0}, "Sn2": {"Vzz_1e21_V_per_m2": -7.06, "asymmetry": 0.0}, "Sn3": {"Vzz_1e21_V_per_m2": 2.99, "asymmetry": 0.68}}}, "structure": {"cell": {"a": 4.402, "c": 11.043}, "sites": [["Y", "2g", 0, 0.5, 0.2332], ["Pt", "1a", 0, 0, 0], ["Pt", "2g", 0, 0.5, 0.637], ["Cu", "1b", 0.5, 0.5, 0], ["Sn", "1c", 0.5, 0.5, 0.5], ["Sn", "1d", 0, 0, 0.5], ["Sn", "2g", 0, 0.5, 0.8704]], "relaxed_in": "r²SCAN", "starting_structure": "a guess, made by putting other elements into a known structure and scaling its cell"}, "ground_state": {"method": "r²SCAN", "program": "dft", "energy_above_hull_meV_per_atom": 98, "magnetic_order": "none"}, "notes_on_the_results": {"notes": ["At Pt1, a coarser mesh of k-points changes the gradient by 7%.", "By Löwdin's projections in the DFT code, Pt1's d orbitals hold 9.13 electrons, and dxy + dx²−y² − (dxz + dyz)/2 − dz² is +0.04, with z along the axis of Vzz; Pt2's d orbitals hold 9.10 electrons, and dxy + dx²−y² − (dxz + dyz)/2 − dz² is −0.02, with z along the axis of Vzz. These counts move charge from anions to cations, so they compare only between sites with like neighbours, and to about 0.03 electron. A positive imbalance makes Vzz more positive, but uneven p orbitals, which aren't counted, often outweigh it.", "The gradient at Pt1 and Pt2 is what is left of large parts that cancel.", "At Y, Cu, Sn1, Sn2 and Sn3, a coarser mesh of k-points may change the gradient by up to a quarter, or by 0.04 × 10²¹ V/m² where it is small.", "We haven't compared a gradient at Pt1 and Pt2 with measurement, so the known error doesn't cover it."]}, "run_times": {"this_property": ["r²SCAN single point with electric field gradients (10 atoms, 1,960 k-points): 76 s on 4 vCPUs (Intel Xeon).", "r²SCAN single point with electric field gradients on a coarser k-mesh as a check (10 atoms, 800 k-points): 63 s on 4 vCPUs (Intel Xeon).", "r²SCAN single point (10 atoms, 384 k-points): 59 s on 4 vCPUs (Intel Xeon).", "Together these used 13 vCPU-minutes."]}}